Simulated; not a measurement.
{"formula": "C24H26N4O14Zn", "space_group": "P-1", "property": "refractive index and optical absorption", "method": {"name": "r²SCAN+rVV10 by independent particles, moved to HSE06's gap, without excitons, local fields, phonons or spin–orbit coupling", "program": "dft", "known_error": "In our tests on three crystals of molecules or rare-gas atoms the refractive index was 6 to 9% too high, partly because their relaxed cells are denser than the measured ones."}, "notes": ["Local fields, which are strong in a molecule or a molecular ion, would lower the index most along its bonds, and can halve the birefringence, though they hardly changed a carbonate's.", "The onsets rest on HSE06's gap, which is too narrow in such crystals, and leave out excitons, which lower a real edge and so take back much of that error, or reverse it. In our two tests, that gap lay 0.3 and 0.4 eV above the measured edge of absorption.", "Coordinates of k are in the reciprocal axes of the conventional cell."], "caution": "The crystal's structure or ground state is in some doubt; see the notes after the results.", "values": {"refractive_index_at_long_wavelengths": 1.79, "electronic_permittivity": 3.2, "refractive_index_at_589_nm": 1.85, "refractive_index_at_589_nm_by_polarisation": {"at 15° from b": 1.53, "at 25° from a": 1.91, "at 21° from c": 2.07}, "birefringence_at_long_wavelengths": 0.462, "birefringence_at_589_nm": 0.548, "abbe_number": 15, "onset_of_direct_absorption_at_1_per_μm_eV": 3.0, "onset_above_band_gap_eV": 0.01, "onset_of_direct_absorption_at_10_per_μm_eV": 3.85, "direct_absorption_at_589_nm_per_μm": 0, "efficiency_of_an_ideal_solar_cell_0.5_μm_thick_by_direct_absorption_percent": 2.9}, "structure": {"cell": {"a": 6.929, "b": 6.658, "c": 15.133, "alpha": 98.99, "beta": 91.06, "gamma": 113.67}, "sites": [["N", "2i", 0.1062, 0.2859, 0.8546], ["N", "2i", 0.488, 0.7603, 0.5202], ["H", "2i", 0.0866, 0.7036, 0.5102], ["H", "2i", 0.1363, 0.3154, 0.361], ["H", "2i", 0.1724, 0.8064, 0.3411], ["H", "2i", 0.2045, 0.7708, 0.1742], ["H", "2i", 0.179, 0.2371, 0.6026], ["H", "2i", 0.2491, 0.5567, 0.0011], ["H", "2i", 0.3052, 0.8093, 0.036], ["H", "2i", 0.3003, 0.2071, 0.1155], ["H", "2i", 0.4006, 0.8351, 0.8222], ["H", "2i", 0.4277, 0.1938, 0.0272], ["H", "2i", 0.4207, 0.3458, 0.8786], ["H", "2i", 0.3841, 0.1825, 0.3063], ["H", "2i", 0.4828, 0.3296, 0.7154], ["Zn", "1a", 0, 0, 0], ["C", "2i", 0.013, 0.2359, 0.185], ["C", "2i", 0.0371, 0.7739, 0.2953], ["C", "2i", 0.0291, 0.7181, 0.6502], ["C", "2i", 0.0602, 0.7558, 0.2044], ["C", "2i", 0.1194, 0.7583, 0.7378], ["C", "2i", 0.1512, 0.7262, 0.5785], ["C", "2i", 0.1575, 0.2523, 0.6736], ["C", "2i", 0.2986, 0.3166, 0.8264], ["C", "2i", 0.3324, 0.8013, 0.7536], ["C", "2i", 0.3267, 0.3014, 0.736], ["C", "2i", 0.3615, 0.7621, 0.5958], ["C", "2i", 0.4541, 0.7972, 0.6823], ["O", "2i", 0.0883, 0.8478, 0.8918], ["O", "2i", 0.0793, 0.2964, 0.9412], ["O", "2i", 0.2093, 0.308, 0.2022], ["O", "2i", 0.3078, 0.1077, 0.0602], ["O", "2i", 0.3638, 0.6978, 0.0304], ["O", "2i", 0.3338, 0.2321, 0.4652], ["O", "2i", 0.4114, 0.7507, 0.4449]], "relaxed_in": "r²SCAN+rVV10", "starting_structure": "a measured one from the Crystallography Open Database"}, "ground_state": {"method": "r²SCAN+rVV10", "program": "dft", "energy_above_hull_meV_per_atom": 317, "magnetic_order": "none"}, "notes_on_the_results": {"notes": ["Every transition is moved up by 1.02 eV, which makes the least direct gap 3.00 eV, as in HSE06. That is also its band gap, to within 0.02 eV.", "The transition across r²SCAN+rVV10's least direct gap, at the zone-boundary point k = (0, 0.5, 0), is weak: its Kane energy 2|p|²/m is 0.04 eV, as a mean over polarisations. The first transition at that point whose mean Kane energy is 1 eV or more lies 1.61 eV higher.", "Some polarisation reaches 1 per μm at 3.00 eV, and at 3.96 eV all of them do, a spread of 0.96 eV. The first polarisation lies at 35° from c and the last nearly perpendicular to the ac plane, 63° apart. In between, the strongest absorption falls back to 0.20 per μm, at 3.32 eV.", "Up to 10 eV, the mean ε₂, smoothed by 0.1 eV, has 6 peaks, of which the lowest in energy and the most prominent are 2.3 at 4.2 eV, 2.6 at 4.6 eV, 2.4 at 5.1 eV and 4.3 at 6.4 eV.", "Sunlight (AM1.5G) offers 1.9 mA/cm² above the band gap of 2.99 eV, of which a film 500 nm thick on a mirror, with no reflection at its front, absorbs 1.2. With only the radiative loss of a perfect absorber with that gap, a film's efficiency would be 2.9%.", "The remaining notes are on the crystal's structure and ground state.", "Its volume ends 8% smaller and its cell's b ends 8% shorter than in the measured structure from which it began. The calculation leaves out thermal and zero-point expansion.", "In our tests on crystals of molecules, so narrow a gap in r²SCAN+rVV10 was typically 25 to 40% narrower than HSE06's, which may itself be too narrow."]}, "run_times": {"this_property": ["HSE06 single point with band energies (69 atoms, 18 k-points, bands at 6 k-points): 65 s on 32 vCPUs (Intel Xeon).", "r²SCAN+rVV10 single point with independent-particle optics (69 atoms, 32 k-points, 16-point k-mesh for the optics, 277 bands, k·p interpolation between the k-points): 95 s on 16 vCPUs (Intel Xeon).", "r²SCAN+rVV10 single point with independent-particle optics (69 atoms, 32 k-points, 1 k-point for the optics, 88 empty bands): 36 s on 16 vCPUs (AMD EPYC).", "Together these used 70 vCPU-minutes."]}}